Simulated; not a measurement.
{"formula": "La4Au", "space_group": "I4/mmm", "property": "magnetic ground state among collinear orders", "method": {"name": "r²SCAN", "program": "dft", "known_error": "On metals with no moment on V to Ni or in an f shell in our tests, it told rightly whether a magnet has a net moment or is an antiferromagnet in 4 of 7, gave moments to 7 of 18 that have no magnetic order, and made weak magnets' moments several times too large. Its competing phases and elements may have used any of our builds. Put on one zero, their energies agreed within 0.13 meV per atom in nine of ten, but about one magnetic run in fifty ended in another state."}, "notes": ["The moments are spins alone, and a site's is that within a sphere whose radius is about 0.4 of its atom's shortest bond.", "A label such as La1 counts that element's sites, in the structure's order.", "The values with spin–orbit coupling rest on a further run, with no atom moved and the spins started along c. All the others leave it out.", "The polarisation is averaged over about 0.1 eV.", "r²SCAN can give a metal moments that are too large, or that the real one lacks, and can choose the wrong order."], "caution": "Some of these results are doubtful; see the notes after them.", "values": {"magnetic_order": "ferromagnetic", "kind_of_order_is_decided_in_this_method": true, "net_moment_μB_per_formula_unit": 0.93, "magnetisation_T": 0.064, "site_moments_μB": {"La1": -0.08, "La2": 0.26}, "spin_polarisation_at_fermi_level_percent": 22, "with_spin_orbit": {"sizes_of_spin_moments_μB": {"La": {"from": 0.06, "to": 0.28}}, "net_spin_moment_μB_per_formula_unit": 1.12}, "without_it_on_the_same_k_points": {"sizes_of_spin_moments_μB": {"La": {"from": 0.06, "to": 0.29}}, "net_spin_moment_μB_per_formula_unit": 1.15}, "list_of_orders": [{"order": "parallel spins", "energy_meV_per_magnetic_atom": 0}, {"order": "spins opposed in all of the La2–La2 pairs at 3.65 Å", "energy_meV_per_magnetic_atom": 41}, {"order": "spins opposed in none of the La2–La2 pairs at 3.65 Å and all of the La1–La1 pairs at 3.74 Å", "energy_meV_per_magnetic_atom": 102}]}, "structure": {"cell": {"a": 3.812, "c": 23.338}, "sites": [["La", "4e", 0, 0, 0.1945], ["La", "4e", 0, 0, 0.4217], ["Au", "2a", 0, 0, 0]], "relaxed_in": "r²SCAN", "starting_structure": "a calculated one from the Alexandria database"}, "ground_state": {"method": "r²SCAN", "program": "dft", "energy_above_hull_meV_per_atom": 13}, "notes_on_the_results": {"notes": ["By their coarse meshes of k-points, the list's energies can be several meV off.", "This is the lowest state found from nine collinear starts. The list's distances and energies, per magnetic atom, are from rougher runs with fewer k-points, on the structure relaxed from parallel spins. With the two compared states relaxed and with the full k-points, the best other state lies 29 meV per magnetic atom higher. The list leaves out further states, from +111 up. The atoms that count as magnetic here are half of the La."]}}